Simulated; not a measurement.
{"formula": "Ba2SrIn2As4", "space_group": "C2/m", "property": "large polarons", "method": {"name": "r²SCAN+rVV10, by Fröhlich's model and Feynman's solution of it, from the band masses, the Born charges and the vibrations at Γ, with the response to a field in r²SCAN", "program": "dft", "known_error": "In our tests on six simple semiconductors and halides, the electrons' coupling lay within 20% of the value that follows from measurements in five (listed by Devreese, arXiv:cond-mat/0004497) and was half of it in CuCl (whose measured phonon we took from memory), and holes, edges of d or f bands and compounds of Pb, Bi or Po weren't tested."}, "notes": ["Spin–orbit coupling is left out. Where an edge is made of the levels of In or As, other than s levels, it can change that carrier's mass severalfold, and the other values change with the mass.", "Masses are in electron masses, at the polar phonons' energy from each band edge, and α is the Fröhlich coupling. The model leaves out short-range forces, which can trap a carrier whatever its α.", "Here k is in the reciprocal vectors of the cell that is given."], "caution": "Some of these results are doubtful; see the notes after them.", "structure": {"cell": {"a": 16.618, "b": 4.342, "c": 7.875, "beta": 109.09}, "sites": [["Ba", "4i", 0.1242, 0, 0.5487], ["Sr", "2a", 0, 0, 0], ["In", "4i", 0.332, 0, 0.0136], ["As", "4i", 0.214, 0, 0.2047], ["As", "4i", 0.4771, 0, 0.2695]], "relaxed_in": "r²SCAN+rVV10", "starting_structure": "a calculated one from the Alexandria database"}, "values": {"electron_frohlich_coupling": 0.71, "electron_polaron_binding_meV": 14, "electron_polaron_mass_m_e": 0.3, "hole_frohlich_coupling": 1.01, "hole_polaron_binding_meV": 20, "hole_polaron_mass_m_e": 0.72, "mean_longitudinal_polar_phonon_meV": 20}, "ground_state": {"method": "r²SCAN+rVV10", "program": "dft", "energy_above_hull_meV_per_atom": 14, "magnetic_order": "none"}, "notes_on_the_results": {"notes": ["ε∞ is 10.53 and ε₀ is 20.5, and 1/ε∞ − 1/ε₀, as a mean over directions, is 0.0461. The longitudinal polar modes that screen most lie between 11 and 28 meV.", "Electrons, at the zone-boundary point k = (1, 0, −0.5): the conductivity mass is 0.25, and α uses ⟨√m⟩² = 0.32. Summed over the polar modes, α is 0.71, and with a mean phonon of 20 meV the length √(ħ/2mω) is 24.6 Å. The polaron is bound by 14.0 meV, and its mass is 0.30. With the band's anisotropy, the coupling is taken to add to the polaron's mass as α = 0.90 would in a round band. By direction and band, the masses run from about 0.12 to 1.2 or more, so one mass stands for them only roughly. Another valley at the zone-boundary point k = (1, 0, 0), 0.06 eV further from the gap, is left out.", "Holes, at a point near k = (1, 0.09, 0): the conductivity mass is 0.58, and α uses ⟨√m⟩² = 0.67. Summed over the polar modes, α is 1.01, and with a mean phonon of 20 meV the length √(ħ/2mω) is 17.0 Å. The polaron is bound by 20.2 meV, and its mass is 0.72. With the band's anisotropy, the coupling is taken to add to the polaron's mass as α = 1.18 would in a round band. By direction and band, the masses run from about 0.29 to 1.3 or more, so one mass stands for them only roughly.", "With so narrow a calculated gap, ε∞ and a light band's mass can be far off, and the polarons' values with them.", "The remaining notes are on the crystal's structure and ground state.", "In r²SCAN+rVV10, a gap as narrow as this crystal's is often half the real one, or less."]}, "run_times": {"this_property": ["r²SCAN+rVV10 finite-difference Γ-point phonons with their ground state (9 atoms, 160 k-points): 3.4 min on 16 vCPUs (Intel Xeon).", "r²SCAN DFPT permittivity and Born charges with their ground state (9 atoms, 160 k-points, further k-points of its own for the field's response): 96 s on 16 vCPUs (AMD EPYC).", "r²SCAN+rVV10 single point with band energies, 2 runs (9 atoms, 96 k-points): 22 s (bands at 197 k-points) and 23 s (bands at 105 k-points) on 16 vCPUs (Intel Xeon).", "r²SCAN+rVV10 single point with band energies, 4 runs (9 atoms, 96 k-points): from 14 s (bands at 5 k-points) to 23 s (bands at 1 k-point) on 4 vCPUs (Intel Xeon), summing to 79 s.", "Together these used 97 vCPU-minutes."]}}